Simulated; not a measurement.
{"formula": "Li7Sn2", "space_group": "Cmmm", "property": "Seebeck coefficient against doping and temperature", "of": {"carriers": "holes"}, "method": {"name": "Boltzmann equation at a constant relaxation time, on HSE06's bands with spin–orbit coupling, as our own script fitted them to its levels and r²SCAN's", "program": "The DFT code and BoltzTraP2 26.3.1", "known_error": "In our tests on five undoped semimetals at 300 K, it had the wrong sign in two, and missed the measured coefficients by 8 to 79 μV/K, while it gave another, Fe₂VAl, a false gap of about 1 eV. In later tests with the DFT code on ScAs and WSi₂, whose bands overlap by over 1 eV, it had the right signs, and missed their small coefficients by up to 7 μV/K. Our only test on a doped crystal whose bands overlap by over 0.1 eV in r²SCAN was Cu₃SbSe₄, which is really a semiconductor, and there it missed measured coefficients by up to 370 μV/K."}, "notes": ["Each mass is that of one parabolic band with as many holes and the same conductivity or Seebeck coefficient. Those are of the holes alone, and count the undoped crystal's own among them. The Seebeck mass is null where no such band was found.", "The values without an axis are for grains of all orientations side by side.", "While one sign of carrier conducts, the coefficient depends on how the relaxation time changes with energy, and not on its length. The second set of values has scattering in proportion to the density of states, which in doped crystals missed measurements by more, nearly always falling short, and sometimes had the wrong sign. Among undoped semimetals it had the measured sign in CoSi, NbP, NbAs, TaAs and ScAs, but on r²SCAN's bands not in Fe₂VAl.", "Doping only moves the Fermi level in the static crystal's bands, which is crude at 10²¹ per cm³. Phonon drag and polarons are left out, and whether the crystal can be so doped or so heated isn't calculated."], "caution": "Some of these results are doubtful; see the notes after them.", "structure": {"cell": {"a": 9.786, "b": 13.825, "c": 4.713}, "sites": [["Li", "2a", 0, 0, 0], ["Li", "2c", 0.5, 0, 0.5], ["Li", "4g", 0.3443, 0, 0], ["Li", "4j", 0, 0.1737, 0.5], ["Li", "8p", 0.186, 0.1582, 0], ["Li", "8q", 0.1576, 0.3399, 0.5], ["Sn", "4h", 0.1617, 0, 0.5], ["Sn", "4i", 0, 0.3186, 0]], "relaxed_in": "r²SCAN", "starting_structure": "a measured one from the Crystallography Open Database"}, "values": {"net_doping_per_cm3": [1e+18, 1e+19, 1e+20, 1e+21], "seebeck_coefficient_microvolt_per_K": {"300 K": [-8, -8, -8, 0], "600 K": [-11, -11, -11, -4], "900 K": [-12, -12, -11, -4]}, "seebeck_coefficient_with_scattering_by_density_of_states_microvolt_per_K": {"300 K": [2, 2, 0, -2], "600 K": [-2, -2, -2, -8], "900 K": [-8, -8, -8, -12]}, "seebeck_coefficient_by_axis_microvolt_per_K": {"a": {"300 K": [-19, -19, -19, -13], "600 K": [-33, -33, -33, -26], "900 K": [-39, -39, -40, -33]}, "b": {"300 K": [-20, -20, -19, 21], "600 K": [-27, -27, -24, 24], "900 K": [-26, -26, -22, 24]}, "c": {"300 K": [-2, -2, -3, 1], "600 K": [-1, -1, -1, -1], "900 K": [1, 1, 1, 1]}}, "conductivity_over_relaxation_time_1e18_per_ohm_m_s": {"300 K": [130, 130, 130, 120], "600 K": [130, 130, 130, 120], "900 K": [140, 140, 130, 130]}, "conductivity_over_relaxation_time_by_axis_1e18_per_ohm_m_s": {"a": {"300 K": [100, 100, 100, 75], "600 K": [110, 110, 100, 77], "900 K": [110, 110, 100, 81]}, "b": {"300 K": [28, 27, 26, 26], "600 K": [29, 29, 28, 28], "900 K": [32, 32, 31, 31]}, "c": {"300 K": [270, 270, 270, 260], "600 K": [270, 270, 270, 260], "900 K": [270, 270, 270, 270]}}, "undoped_seebeck_coefficient_microvolt_per_K": {"300 K": -8, "600 K": -11, "900 K": -12}, "undoped_seebeck_coefficient_with_scattering_by_density_of_states_microvolt_per_K": {"300 K": 2, "600 K": -2, "900 K": -8}, "undoped_seebeck_coefficient_by_axis_microvolt_per_K": {"a": {"300 K": -19, "600 K": -33, "900 K": -39}, "b": {"300 K": -20, "600 K": -27, "900 K": -26}, "c": {"300 K": -2, "600 K": -1, "900 K": 1}}, "undoped_conductivity_over_relaxation_time_1e18_per_ohm_m_s": {"300 K": 130, "600 K": 130, "900 K": 140}, "undoped_conductivity_over_relaxation_time_by_axis_1e18_per_ohm_m_s": {"a": {"300 K": 100, "600 K": 110, "900 K": 110}, "b": {"300 K": 28, "600 K": 29, "900 K": 32}, "c": {"300 K": 270, "600 K": 270, "900 K": 270}}, "undoped_carriers_of_each_sign_per_cm3": {"300 K": 1.3e+21, "600 K": 1.3e+21, "900 K": 1.4e+21}, "fermi_level_below_the_valence_band_top_eV": {"300 K": [0.97, 0.97, 0.99, 1.13], "600 K": [0.98, 0.98, 0.99, 1.13], "900 K": [0.98, 0.98, 0.99, 1.12]}, "conductivity_mass_in_electron_masses": {"300 K": [0.45, 0.45, 0.46, 0.54], "600 K": [0.46, 0.46, 0.47, 0.55], "900 K": [0.47, 0.47, 0.48, 0.56]}, "seebeck_mass_in_electron_masses": {"300 K": [null, null, null, 0.32], "600 K": [0.13, 0.13, 0.13, 0.24], "900 K": [0.17, 0.17, 0.18, 0.29]}, "overlap_of_these_bands_eV": 1.62}, "ground_state": {"method": "r²SCAN", "program": "dft", "energy_above_hull_meV_per_atom": 3, "magnetic_order": "none"}, "notes_on_the_results": {"notes": ["The bands are r²SCAN's, corrected by a fit to HSE06's own levels at 45 k-points. Near the edges the fit misses a point that is left out of it by about 4 meV, on average.", "The bands have an overlap of 1.62 eV, against an overlap of 1.53 eV in r²SCAN with spin–orbit coupling. A narrow gap or an overlap can change much with the method, and these results with it. HSE06 was made self-consistent on a thin k-mesh, which can widen a narrow gap by about 0.05 eV.", "Within 0.3 eV of their top, the valence bands have maxima at a point near k = (0.46, 0, 0) (2 valleys). Here k is in the reciprocal axes of the conventional cell. Valleys with a barrier of under 15 meV between them count as one.", "BoltzTraP2 interpolated the bands from 672 k-points that symmetry leaves distinct, and misses further points in and around the overlap by about 3 meV.", "If the real crystal has a gap, even HSE06 may leave it too narrow or closed, since the structure was relaxed without one, which can move the bonds that set it.", "The undoped crystal's own electrons and holes change the coefficient by 10 μV/K or more up to 10²⁰ per cm³ at 300 K, up to 10²¹ at 600 K and up to 10²¹ at 900 K, and the second set's often at heavier doping and lower temperature too. Those values, of which some even have their sign reversed, hang on the overlap, and on giving electrons and holes the same relaxation time.", "The undoped values hang on the overlap, and the coefficient above all on the assumption that electrons and holes have the same relaxation time. At 300 K the two sets disagree even in its sign, so the bands alone don't settle it.", "No doping that was calculated gives the coefficient the carriers' own sign, so they have no power factor."]}, "run_times": {"this_property": ["r²SCAN+SOC single point with band energies, 11 runs (18 atoms, 168 k-points): from 15 s (bands at 4 k-points) to 90 s (bands at 125 k-points) on 16 vCPUs, summing to 9.6 min.", "Gaussian-process model of a hybrid's correction to the bands, 3 runs: 1 to 2 s each on 4 vCPUs (AMD EPYC), summing to 5 s.", "HSE06+SOC single point with band energies, 2 runs (18 atoms, 12 k-points, light settings): 1.9 min (bands at 22 k-points) and 2.3 min (bands at 17 k-points) on 16 vCPUs.", "BoltzTraP2, band interpolation and Boltzmann transport (18 atoms, 13 bands, 672 irreducible k-points): 17 s on 4 vCPUs (AMD EPYC).", "BoltzTraP2, band interpolation and search for valleys (18 atoms, 13 bands, 672 irreducible k-points): 11 s on 4 vCPUs (AMD EPYC).", "Together these used 3.7 vCPU-hours."]}}